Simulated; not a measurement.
{"formula": "YScO3", "space_group": "Imma", "property": "spin–orbit splittings at the band edges", "method": {"name": "r²SCAN with spin–orbit coupling", "program": "dft", "known_error": "In our tests on 11 semiconductors with no atom heavier than tellurium, r²SCAN's split-off energies were typically 5% under the measured ones (in Carrier and Wei, arXiv:cond-mat/0403409), while its gaps are usually too narrow, and its spin splittings have had only one test against measurement (Sakano et al., arXiv:1205.3005)."}, "notes": ["The bands, and so the gap, were made self-consistent with spin–orbit coupling, with no atom moved.", "The crystal has an inversion, which with time reversal keeps every level twofold, so no band's spins are split.", "The remaining notes are on the crystal's structure and ground state.", "The gap in r²SCAN is typically 20 to 30% too narrow, by our tests."], "caution": "The crystal's structure or ground state is in some doubt; see the notes after the results.", "values": {"r²SCAN_gap_without_the_coupling_eV": 4.2, "r²SCAN_gap_with_the_coupling_eV": 4.2, "valence_top_at": "Γ", "conduction_bottom_at": "Γ", "valence_spin_splitting_meV": 0, "valence_spin_splitting_coefficient_α_eV_Å": 0, "conduction_spin_splitting_meV": 0, "conduction_spin_splitting_coefficient_α_eV_Å": 0}, "measured": ["Measured on YScO3 (amorphous): band gap 6.0 eV (film).", "Measured on YScO3 (phase not stated): band gap 5.8 eV (film, co-sputtered on Ge)."], "structure": {"cell": {"a": 5.605, "b": 8.101, "c": 5.509}, "sites": [["Y", "4e", 0, 0.25, 0.4657], ["Sc", "4a", 0, 0, 0], ["O", "4e", 0, 0.25, 0.8648], ["O", "8g", 0.25, 0.0775, 0.25]], "relaxed_in": "r²SCAN", "starting_structure": "a calculated one from the Alexandria database"}, "ground_state": {"method": "r²SCAN", "program": "dft", "energy_above_hull_meV_per_atom": 83, "magnetic_order": "none"}, "notes_on_the_results": {"notes": ["Without the coupling, neither edge is a threefold level that lies clear of the other bands, so no split-off energy is given.", "The remaining notes are on the crystal's structure and ground state.", "Another structure of this formula, one from the Materials Project in space group Pnma, lies 67 meV per atom below the crystal."]}, "run_times": {"this_property": ["r²SCAN+SOC single point with band energies (10 atoms, 72 k-points, with a search for the band edges over many further k-points): 9 s on 16 vCPUs (AMD EPYC)."]}}